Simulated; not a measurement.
{"formula": "Na2SnSe3", "space_group": "P2_1/c", "property": "band gap under pressure", "method": {"name": "r²SCAN+rVV10, from cells of slightly less and more volume with the shape and atoms relaxed, at 0 K", "program": "dft", "known_error": "In our tests of r²SCAN on nine mostly stiff crystals without moments, the gap's dE/d ln V was on average 1.0 eV from the measured one and its dE/dP 7 meV per GPa, though a soft crystal's error per GPa can be many times that."}, "notes": ["The slopes leave out spin–orbit coupling, which can change them.", "The remaining notes are on the crystal's structure and ground state.", "The gap in r²SCAN+rVV10 is typically 20 to 30% too narrow, by our tests."], "caution": "Some of these results are doubtful; see the notes after them.", "structure": {"cell": {"a": 7.199, "b": 16.111, "c": 6.136, "beta": 112.83}, "sites": [["Na", "4e", 0.05, 0.165, 0.0113], ["Na", "4e", 0.2621, 0.5253, 0.1769], ["Sn", "4e", 0.4568, 0.1647, 0.6283], ["Se", "4e", 0.089, 0.1446, 0.5328], ["Se", "4e", 0.3011, 0.5508, 0.6787], ["Se", "4e", 0.4836, 0.6814, 0.259]], "relaxed_in": "r²SCAN+rVV10", "starting_structure": "a calculated one from the Materials Project"}, "values": {"gap_slope_with_pressure_meV_per_GPa": 19.2, "gap_slope_with_log_volume_eV": -0.34, "least_direct_gap_slope_with_log_volume_eV": -0.34, "hydrostatic_bulk_modulus_GPa": 17.8}, "ground_state": {"method": "r²SCAN+rVV10", "program": "dft", "energy_above_hull_meV_per_atom": 28, "band_gap_eV": 1.8, "band_gap_with_spin_orbit_eV": 1.75, "magnetic_order": "none"}, "notes_on_the_results": {"notes": ["With 2% less and more volume (steps of 0.02 in ln V), and the shape and atoms relaxed, the pressure changes by +0.37 and −0.34 GPa, which is a bulk modulus of 17.8 GPa. Each 1% of volume changes a by 0.44%, b by 0.29% and c by 0.30%, and the angles too.", "The r²SCAN+rVV10 gap changes by +7 meV when squeezed and by −6 meV when stretched, so dE/d ln V is −0.34 eV and dE/dP is 19.2 meV per GPa.", "The gap stays direct, so the least direct gap has nearly the same slope.", "A slope of under 1 eV in the volume is within the method's error, so even its sign is unsure.", "The remaining notes are on the crystal's structure and ground state.", "The crystal lies 28 meV per atom above another structure of this formula, one built by analogy with a form of Li₂SnS₃, in space group C2/c."]}, "run_times": {"this_property": ["r²SCAN+rVV10 relaxation in a fixed cell, 7 runs (24 atoms, 60 k-points): from 21 s (3 steps) to 91 s (5 steps) on 16 vCPUs, summing to 6.8 min.", "r²SCAN+rVV10 single point with band energies, 3 runs (24 atoms): from 25 s (18 k-points, bands at 28 k-points) to 28 s (16 k-points, bands at 52 k-points) on 16 vCPUs (Intel Xeon), summing to 79 s.", "Together these used 2.2 vCPU-hours."]}}